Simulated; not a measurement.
{"formula": "Ca2Au4Zn3", "space_group": "Cmce", "property": "orbital make-up of the electronic states", "method": {"name": "r²SCAN, with Löwdin's projections of the states", "program": "our DFT code", "known_error": "In our tests on 61 crystals, our DFT code and VASP agreed within 0.05 eV on a centre and 1 point on a share nine times in ten, but another choice of orbitals often changes a share by 10 to 60% of itself, and typically moves a centre by 0.1 eV, or by 0.3 for an early metal's d and 0.7 for a metal's p."}, "notes": ["Our DFT code projects the states on free atoms' orbitals, made orthogonal by Löwdin's method, and our own script averages over energy, so counts and shares are approximate.", "A shell's centre is the mean energy of the middle 80% of its filled states, over all its element's atoms, and its marks are the means around their 10% and 90% points. Its count includes its share of the bonds, so a formally empty shell has one too.", "In our tests against measurement (in arXiv:1505.05245 and arXiv:2007.11150), r²SCAN put the d states of Zn and Cd 1.6 to 3.2 eV too high.", "Energies are from the Fermi level, and states are counted down to −12 eV, or −17 for Zn 3d. A shell may have gaps between its marks, so its centre is a mean and needn't be a level. Weight in a distant band can pull a mark far out, and the centre too.", "Densities of states are of both spins, and are converged to about 5%, except beside narrow peaks and in dips. Those at the Fermi level are averaged over about 0.1 eV, so beside a steep edge they take in its tail.", "The empty d shell of Ca is projected on for the shares, and not for the counts.", "The d shell of Ca is wide enough to take in part of the neighbours' states, so its weight at the Fermi level can be too high.", "These states are calculated without spin–orbit coupling, which would split Au 5d."], "caution": "Some of these results are doubtful; see the notes after them.", "structure": {"cell": {"a": 5.77, "b": 15.448, "c": 7.808}, "sites": [["Ca", "8f", 0, 0.1113, 0.4104], ["Au", "8e", 0.25, 0.4445, 0.25], ["Au", "8f", 0, 0.1839, 0.0256], ["Zn", "4a", 0, 0, 0], ["Zn", "8e", 0.25, 0.2725, 0.25]], "relaxed_in": "r²SCAN", "starting_structure": "a calculated one from the Alexandria database"}, "values": {"filled_shells": {"Au 5d": {"electrons_per_atom": 9.8, "centre_eV": -4.89, "lower_mark_eV": -6.4, "upper_mark_eV": -3.9}, "Zn 3d": {"electrons_per_atom": 10.0, "centre_eV": -7.6, "lower_mark_eV": -7.9, "upper_mark_eV": -6.7}}, "states_at_the_fermi_level_per_eV_per_atom": 0.31, "mean_states_per_eV_per_atom_in_ranges_from_the_fermi_level": {"−1.5 to 0 eV": 0.31, "−0.3 to 0 eV": 0.33, "0 to 0.3 eV": 0.37, "0 to 1.5 eV": 0.38}, "shares_at_the_fermi_level_percent": {"Ca 3d": 26, "Au 5d": 8, "Zn 3d": 1, "the rest": 66}, "states_at_the_fermi_level_per_eV_per_atom_of_its_element": {"Ca 3d": 0.37, "Au 5d": 0.055, "Zn 3d": 0.006}}, "ground_state": {"method": "r²SCAN", "program": "our DFT code", "energy_above_hull_meV_per_atom": 6, "magnetic_order": "none"}, "notes_on_the_results": {"notes": ["Within 1.5 eV of the Fermi level the density of states, per eV and atom and averaged over about 0.1 eV, is highest (0.43) at +0.80 eV. Within 1.5 eV of the Fermi level it is lowest (0.25) at −0.65 eV.", "The rest of the states lies in shells that aren't named, such as most elements' outer s, or in no orbital, as between the atoms. At the Fermi level it is so large that the named shells are a poor description. Most metals' empty p shells aren't projected on, so their neighbours' counts and shares take in part of that weight."]}, "run_times": {"this_property": ["Our DFT code, r²SCAN single point with density of states, 2 runs (18 atoms, 245 k-points, 1,296-point k-mesh for the density of states): 54 to 79 s each on 16 vCPUs (AMD EPYC).", "Of these, the runs added for the analysis of the shells (methods run: r²SCAN) used 14 vCPU-minutes.", "Of these, the runs added for the analysis of the Fermi level (methods run: r²SCAN) used 21 vCPU-minutes.", "A calculation may also rest on runs that weren't added for it."]}}